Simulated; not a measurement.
{"material": "amorphous Al₀.₆Ga₀.₄O₀.₉₁N₀.₃₉ on GaN", "family": "amorphous insulators on GaN and silicon carbide", "design": {"channel": "GaN", "host": "Al", "guest": "Ga", "share": 0.4, "nitrogen": 0.3}, "what": "one cell of amorphous Al₀.₆Ga₀.₄O₀.₉₁N₀.₃₉", "formula": "Al33Ga22N21O51", "method": "Quenched from the melt with the learned potential PET-MAD, which also gave the vibrations, and relaxed with its cell in r²SCAN (our DFT code). The gap with vibrations is from one snapshot, so its difference from the gap at rest is noisy. A gap is at Γ. It passes over one filled level for every 20 anions, and up to as many empty ones that are spread over fewer than ten atoms. The optical permittivity is from r²SCAN in VASP.", "check_against_measurements": {"summary": "Barriers for holes were compared with 18 photoemission values from three groups, mostly of simple oxides on GaN. A change of insulator within one group's values was 0.63 eV off, against 1.03 eV for predicting no change, but among the metal oxides alone it was hardly better than predicting no change. Barriers for electrons failed the same check (1.6 eV off, no better than no change), and oxynitrides, the interface's own dipole and the other properties are unchecked.", "properties": {"barrier for holes": {"bar": "missed, with an error in a change of 0.63 eV, where 0.5 was allowed and predicting no change gives 1.03", "least_change_taken_as_resolved": "0.65 eV"}}, "failed": {"barrier for electrons": "an error in a change of 1.63 eV, against a bar of 0.50 and 1.60 for predicting no change"}}, "known_limit": "Against 12 measured cases on GaN and SiC, ten of this method's conduction edges were within about 0.8 eV, as often high as low. MgO's was about 3 eV too low, and that of an oxide of Al and Ti 1.5 eV too high. So a change in the barrier for electrons between insulators was no better than predicting none.", "caveats": ["By our own rule, a cell is partly crystallised if its cations' strongest Bragg peak is over half a perfect crystal's. Glassy ones have 0.15 to 0.4 of it, and some lie between.", "The hybrid's gaps of these glasses can miss those of real films by about 2 eV either way. Silica's is 9.9 eV against a measured 8.9 (Afanas'ev and Stesmans, 2000), and MgO's barriers on GaN are 2.3 eV for holes and 0.1 for electrons, against a measured 1.2 and 2.8 (Supardan and colleagues, 2019)."], "quench_ps": 14.4, "partly_crystallised": false, "density_g_cm3": 3.782, "optical_permittivity_zz": 3.485, "gap_ev": {"r2scan": 2.451, "hse06": 3.374, "dielectric_dependent_pbe0": 4.439, "dielectric_dependent_pbe0_with_vibrations": 4.306}, "cations": {"Al": {"anions_around": 4.061, "median_bond_angstrom": 1.8}, "Ga": {"anions_around": 4.136, "median_bond_angstrom": 1.919}}, "largest_force_left_ev_angstrom": 0.044, "structure_from_learned_potential": {"lattice_angstrom": [[11.597, 0.0, 0.0], [0.0, 11.597, 0.0], [0.0, 0.0, 11.597]], "sites_fractional": [["Al", 0.4972, 0.6607, 0.062], ["Ga", 0.2668, 0.8692, 0.4184], ["Ga", 0.7656, 0.9671, 0.8982], ["O", 0.0256, 0.9824, 0.1414], ["O", 0.1747, 0.3839, 0.3153], ["O", 0.2979, 0.2949, 0.1047], ["Al", 0.8172, 0.3689, 0.805], ["O", 0.5181, 0.1679, 0.794], ["N", 0.1892, 0.8515, 0.2781], ["O", 0.0573, 0.9076, 0.9067], ["Ga", 0.2853, 0.2692, 0.2664], ["Ga", 0.1799, 0.9953, 0.2077], ["O", 0.2631, 0.7612, 0.9705], ["N", 0.3382, 0.5443, 0.5157], ["Al", 0.1059, 0.4605, 0.2001], ["Ga", 0.5443, 0.1884, 0.4134], ["Al", 0.9508, 0.7202, 0.7661], ["O", 0.151, 0.2102, 0.4857], ["Ga", 0.6533, 0.9786, 0.6131], ["O", 0.8975, 0.6316, 0.6532], ["Ga", 0.4063, 0.4155, 0.4562], ["Al", 0.0983, 0.0022, 0.0116], ["N", 0.2517, 0.0133, 0.0596], ["Al", 0.194, 0.6178, 0.5072], ["N", 0.6515, 0.8422, 0.2588], ["O", 0.5145, 0.5099, 0.7375], ["O", 0.0939, 0.6902, 0.8108], ["O", 0.6785, 0.8979, 0.785], ["Ga", 0.9704, 0.4766, 0.638], ["N", 0.872, 0.0781, 0.8397], ["N", 0.8947, 0.5446, 0.0195], ["Al", 0.1692, 0.8097, 0.863], ["N", 0.8144, 0.6594, 0.4082], ["Ga", 0.8716, 0.1582, 0.6669], ["O", 0.5526, 0.4639, 0.4055], ["Al", 0.298, 0.1557, 0.5133], ["O", 0.9791, 0.8521, 0.6912], ["N", 0.4716, 0.821, 0.0998], ["O", 0.4711, 0.3674, 0.9278], ["O", 0.2035, 0.5775, 0.1701], ["O", 0.6635, 0.6831, 0.6621], ["Al", 0.1455, 0.5458, 0.7869], ["Ga", 0.9529, 0.5781, 0.3956], ["O", 0.3043, 0.1988, 0.8895], ["Ga", 0.8472, 0.963, 0.4484], ["Ga", 0.6545, 0.8274, 0.0799], ["Al", 0.5819, 0.7918, 0.7285], ["Al", 0.4703, 0.9414, 0.4801], ["N", 0.3806, 0.2568, 0.4071], ["Al", 0.241, 0.6122, 0.0211], ["Al", 0.3753, 0.1129, 0.7958], ["Ga", 0.3641, 0.9022, 0.0107], ["O", 0.63, 0.2083, 0.0273], ["O", 0.0339, 0.1035, 0.6804], ["Ga", 0.7849, 0.704, 0.5558], ["Ga", 0.3933, 0.5954, 0.6583], ["O", 0.1214, 0.5556, 0.6282], ["O", 0.2991, 0.5311, 0.7779], ["Al", 0.1385, 0.7064, 0.2269], ["O", 0.7103, 0.1191, 0.6575], ["O", 0.9012, 0.1553, 0.1007], ["Al", 0.0647, 0.3221, 0.4101], ["Al", 0.9335, 0.7032, 0.0422], ["O", 0.5574, 0.2913, 0.5617], ["O", 0.056, 0.3593, 0.0959], ["O", 0.7228, 0.4686, 0.5841], ["Al", 0.6595, 0.5348, 0.6997], ["Al", 0.9306, 0.1778, 0.9534], ["N", 0.2231, 0.8946, 0.7451], ["Al", 0.7922, 0.7677, 0.2938], ["Al", 0.6082, 0.2243, 0.6871], ["N", 0.8971, 0.8877, 0.3153], ["O", 0.8755, 0.7366, 0.8978], ["O", 0.7836, 0.0781, 0.2783], ["O", 0.2448, 0.7607, 0.5415], ["Ga", 0.9952, 0.9864, 0.7794], ["O", 0.8831, 0.3198, 0.6766], ["Ga", 0.0405, 0.8369, 0.3731], ["O", 0.4419, 0.7247, 0.7515], ["Al", 0.0153, 0.2286, 0.1778], ["Al", 0.4221, 0.4963, 0.8619], ["N", 0.96, 0.2599, 0.317], ["Ga", 0.7632, 0.6091, 0.9386], ["Ga", 0.6412, 0.0018, 0.2953], ["O", 0.5166, 0.6309, 0.2188], ["O", 0.7643, 0.8729, 0.551], ["Al", 0.4093, 0.4003, 0.0671], ["O", 0.4091, 0.9685, 0.8649], ["Al", 0.8419, 0.5382, 0.1689], ["Al", 0.8714, 0.0075, 0.1648], ["O", 0.7001, 0.2704, 0.3942], ["Al", 0.657, 0.3861, 0.4837], ["N", 0.5944, 0.0349, 0.4526], ["Al", 0.5781, 0.493, 0.2554], ["O", 0.9905, 0.4398, 0.4827], ["O", 0.0093, 0.468, 0.7961], ["N", 0.39, 0.5533, 0.01], ["O", 0.6782, 0.305, 0.7984], ["Al", 0.8323, 0.195, 0.3704], ["O", 0.0849, 0.1512, 0.9755], ["O", 0.1641, 0.1593, 0.2239], ["Al", 0.5736, 0.2596, 0.9029], ["O", 0.0648, 0.7355, 0.099], ["O", 0.971, 0.5132, 0.2485], ["O", 0.7215, 0.4772, 0.223], ["N", 0.7715, 0.9369, 0.0534], ["Ga", 0.0503, 0.0872, 0.52], ["O", 0.8344, 0.6979, 0.1648], ["O", 0.3391, 0.1311, 0.6517], ["N", 0.887, 0.1102, 0.5013], ["Al", 0.5819, 0.2455, 0.1597], ["O", 0.146, 0.5173, 0.9481], ["O", 0.336, 0.0153, 0.4522], ["Al", 0.0032, 0.4421, 0.9598], ["O", 0.4296, 0.8296, 0.381], ["Ga", 0.135, 0.8586, 0.621], ["O", 0.7554, 0.51, 0.8145], ["N", 0.1041, 0.9389, 0.4854], ["Al", 0.5031, 0.7817, 0.2564], ["O", 0.5506, 0.1313, 0.2513], ["N", 0.0911, 0.669, 0.3841], ["Ga", 0.3782, 0.8802, 0.7291], ["Al", 0.2393, 0.1766, 0.0167], ["N", 0.5018, 0.3743, 0.1869], ["O", 0.9031, 0.3216, 0.9213], ["N", 0.5082, 0.8985, 0.6276], ["N", 0.6345, 0.6868, 0.9878]]}, "structure_after_r2scan": {"lattice_angstrom": [[11.66, 0.132, -0.1], [0.132, 11.366, 0.163], [-0.1, 0.163, 11.716]], "sites_fractional": [["Al", 0.4998, 0.6629, 0.0599], ["Ga", 0.2699, 0.8618, 0.42], ["Ga", 0.7736, 0.9592, 0.896], ["O", 0.0286, 0.9829, 0.1421], ["O", 0.1713, 0.3815, 0.3143], ["O", 0.3007, 0.2937, 0.1074], ["Al", 0.8136, 0.3687, 0.8055], ["O", 0.5131, 0.1737, 0.7915], ["N", 0.1919, 0.8485, 0.2809], ["O", 0.0632, 0.9099, 0.9058], ["Ga", 0.2813, 0.266, 0.2677], ["Ga", 0.183, 0.9948, 0.2077], ["O", 0.2621, 0.7628, 0.9726], ["N", 0.3392, 0.5359, 0.5235], ["Al", 0.1056, 0.4612, 0.1974], ["Ga", 0.5392, 0.1867, 0.4007], ["Al", 0.9502, 0.7229, 0.7664], ["O", 0.1499, 0.2074, 0.4837], ["Ga", 0.6531, 0.9822, 0.6099], ["O", 0.8984, 0.6303, 0.6582], ["Ga", 0.4144, 0.4073, 0.4686], ["Al", 0.0996, 0.001, 0.0132], ["N", 0.252, 0.0165, 0.0611], ["Al", 0.1952, 0.6103, 0.5102], ["N", 0.6525, 0.8399, 0.2577], ["O", 0.5142, 0.509, 0.7418], ["O", 0.0937, 0.6908, 0.8102], ["O", 0.6798, 0.8992, 0.7846], ["Ga", 0.9753, 0.4721, 0.6424], ["N", 0.8727, 0.079, 0.8376], ["N", 0.896, 0.5497, 0.0209], ["Al", 0.1715, 0.8093, 0.8598], ["N", 0.8191, 0.6595, 0.4128], ["Ga", 0.8672, 0.1606, 0.664], ["O", 0.5491, 0.4659, 0.3993], ["Al", 0.2964, 0.1529, 0.5119], ["O", 0.979, 0.8569, 0.6908], ["N", 0.4741, 0.8245, 0.0985], ["O", 0.4725, 0.3642, 0.9309], ["O", 0.2062, 0.576, 0.1701], ["O", 0.661, 0.6847, 0.6601], ["Al", 0.1478, 0.5434, 0.7907], ["Ga", 0.9563, 0.5755, 0.3966], ["O", 0.298, 0.2067, 0.8873], ["Ga", 0.8534, 0.9581, 0.4539], ["Ga", 0.6581, 0.8286, 0.0818], ["Al", 0.5826, 0.7939, 0.7306], ["Al", 0.4718, 0.9381, 0.4785], ["N", 0.3794, 0.2536, 0.4047], ["Al", 0.2442, 0.6108, 0.0224], ["Al", 0.3708, 0.1219, 0.7953], ["Ga", 0.3642, 0.9065, 0.0088], ["O", 0.6312, 0.1925, 0.0228], ["O", 0.0323, 0.1095, 0.6765], ["Ga", 0.7843, 0.7002, 0.5579], ["Ga", 0.3917, 0.5984, 0.6604], ["O", 0.1219, 0.5521, 0.6315], ["O", 0.3002, 0.5361, 0.7817], ["Al", 0.14, 0.7045, 0.2278], ["O", 0.7048, 0.127, 0.6518], ["O", 0.9011, 0.1564, 0.0992], ["Al", 0.0622, 0.3204, 0.4073], ["Al", 0.929, 0.7132, 0.0443], ["O", 0.5445, 0.3045, 0.5619], ["O", 0.0556, 0.3588, 0.097], ["O", 0.7154, 0.4682, 0.5854], ["Al", 0.6555, 0.5343, 0.7003], ["Al", 0.9287, 0.1777, 0.9527], ["N", 0.2221, 0.8944, 0.7402], ["Al", 0.7945, 0.7673, 0.2953], ["Al", 0.6008, 0.2315, 0.6858], ["N", 0.8968, 0.8911, 0.3154], ["O", 0.8744, 0.7454, 0.895], ["O", 0.7771, 0.0848, 0.2698], ["O", 0.2464, 0.7548, 0.5445], ["Ga", 0.9997, 0.9912, 0.7781], ["O", 0.8823, 0.3244, 0.6803], ["Ga", 0.0426, 0.8357, 0.3705], ["O", 0.4433, 0.7275, 0.7527], ["Al", 0.0126, 0.227, 0.1793], ["Al", 0.4242, 0.4983, 0.8648], ["N", 0.9565, 0.2573, 0.3164], ["Ga", 0.764, 0.6123, 0.937], ["Ga", 0.6435, 0.9989, 0.2969], ["O", 0.5188, 0.6293, 0.2147], ["O", 0.7646, 0.8722, 0.5525], ["Al", 0.4139, 0.397, 0.0686], ["O", 0.4032, 0.9735, 0.8625], ["Al", 0.8446, 0.5389, 0.1692], ["Al", 0.8723, 0.0072, 0.1657], ["O", 0.6929, 0.2686, 0.398], ["Al", 0.6526, 0.3886, 0.4829], ["N", 0.5935, 0.0328, 0.4492], ["Al", 0.583, 0.4885, 0.2522], ["O", 0.993, 0.4351, 0.4866], ["O", 0.0162, 0.4636, 0.8005], ["N", 0.3938, 0.554, 0.011], ["O", 0.6762, 0.3053, 0.7977], ["Al", 0.8272, 0.1956, 0.3672], ["O", 0.0829, 0.1531, 0.9729], ["O", 0.1623, 0.1583, 0.2277], ["Al", 0.5749, 0.2559, 0.9012], ["O", 0.06, 0.7392, 0.1042], ["O", 0.9742, 0.5147, 0.2496], ["O", 0.7278, 0.4791, 0.2282], ["N", 0.7814, 0.9302, 0.0522], ["Ga", 0.0464, 0.0879, 0.5194], ["O", 0.8344, 0.7, 0.1673], ["O", 0.3354, 0.1334, 0.6513], ["N", 0.8825, 0.1103, 0.5013], ["Al", 0.5873, 0.234, 0.1526], ["O", 0.1486, 0.5169, 0.952], ["O", 0.3333, 0.0097, 0.4558], ["Al", 0.0033, 0.4436, 0.9602], ["O", 0.4336, 0.8263, 0.3799], ["Ga", 0.1335, 0.8552, 0.6195], ["O", 0.7543, 0.5131, 0.815], ["N", 0.0979, 0.9365, 0.4838], ["Al", 0.5049, 0.7805, 0.2545], ["O", 0.543, 0.1237, 0.2455], ["N", 0.0938, 0.6651, 0.3848], ["Ga", 0.3774, 0.8869, 0.7267], ["Al", 0.2366, 0.1817, 0.0138], ["N", 0.5156, 0.3687, 0.1807], ["O", 0.8983, 0.3255, 0.9241], ["N", 0.5081, 0.9042, 0.6287], ["N", 0.6354, 0.6904, 0.987]]}, "run_times": ["r²SCAN and HSE06 on the channel's crystal in our DFT code (4 atoms): 11 s on 16 vCPUs (Intel Xeon).", "melt, quench and vibrations of the glass with PET-MAD, 6 runs (127 atoms): 2,342 to 5,694 s each on 4 vCPUs (AMD EPYC).", "r²SCAN relaxation of the glass in our DFT code, 6 runs (127 atoms): 128 to 380 s each on 16 vCPUs (AMD EPYC, Intel Xeon).", "levels of the glass in our DFT code, once with HSE06 and twice with dielectric-dependent PBE0, 6 runs (127 atoms): 164 to 456 s each on 16 vCPUs (AMD EPYC, Intel Xeon).", "melt and quench of the insulator on the channel with PET-MAD, 10 runs (314 atoms): 1,234 to 1,702 s each on 16 vCPUs (AMD EPYC).", "r²SCAN relaxation of the stack in our DFT code, 10 runs (404 atoms): 405 to 1,304 s each on 16 vCPUs (Intel Xeon)."]}